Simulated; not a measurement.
{"formula": "Y4RhPd3", "space_group": "Pmm2", "property": "surface energy and work function", "of": {"face": "(0 1 1)", "terminations": ["half a plane of Y, with Y at 0.96 Å, Pd at 1.16 Å and Rh at 1.88 Å beneath it as cut", "half a plane of Y, with Pd at 0.21 Å, Pd at 0.92 Å, Y at 1.17 Å and Y at 2.07 Å beneath it as cut"]}, "method": {"name": "r²SCAN on a slab", "program": "dft", "known_error": "In our r²SCAN tests, work functions were 0.2 eV too low on average and up to 0.7 (37 faces of 16 crystals), and five elements' mean surface energies within 21% of measurement; compounds' are untested."}, "notes": ["The surface stress is rough: in our test on one face of a metal, it went from 0.8 to 1.9 N/m with the mesh and the thickness.", "The cut leaves half of one plane on each side, and a face that ends in a whole plane can have very different values.", "The slab's two sides differ, so its energy and stress are their means, and any pair of numbers is in the order of the terminations.", "The slab is bare and stoichiometric. A learned potential (PET-OMat) chose its cut and starting positions, from which r²SCAN relaxed it, with its middle held. A reconstruction may have been missed, and no other thickness was tried."], "values": {"mean_surface_energy_J_per_m2": 1.47, "work_function_eV": [3.22, 3.6], "mean_tensile_surface_stress_averaged_over_directions_N_per_m": 0.7, "outer_atoms_move_out_from_slab_middle_A": [{"Y": -0.24}, {"Y": -0.35}]}, "structure": {"cell": {"a": 3.719, "b": 4.504, "c": 10.491}, "sites": [["Y", "1a", 0, 0, 0], ["Y", "1b", 0, 0.5, 0.2819], ["Y", "1c", 0.5, 0, 0.5136], ["Y", "1d", 0.5, 0.5, 0.7818], ["Rh", "1a", 0, 0, 0.7348], ["Pd", "1b", 0, 0.5, 0.5586], ["Pd", "1c", 0.5, 0, 0.2296], ["Pd", "1d", 0.5, 0.5, 0.0615]], "relaxed_in": "r²SCAN", "starting_structure": "a calculated one from the Alexandria database", "slab": {"atoms": 48, "thickness_A": 12.4, "surface_cell": {"a": 3.72, "b": 22.83, "gamma": 90.0}}}, "ground_state": {"method": "r²SCAN", "program": "dft", "energy_above_hull_meV_per_atom": 11, "magnetic_order": "none"}, "notes_on_the_results": {"notes": ["The cut breaks 20.0 Y–Pd (2.93 to 2.99 Å), 4.7 Y–Rh (2.96 Å), 2.4 Pd–Pd (2.86 Å), 2.4 Rh–Pd (2.91 Å) and 2.4 Y–Y (3.60 Å) bonds per nm², for the two new faces together.", "Another cut of this face gives 1.43 J/m², as the mean of its two sides."]}, "run_times": {"this_property": ["The learned potential PET-OMat, first guess at the structure, which DFT may not use (8 atoms): 10 s on 4 vCPUs (Intel Xeon).", "The learned potential PET-OMat, screening and relaxations of candidate slabs, 3 runs (at most 112 atoms): from 27 s (1 face) to 2.4 min (13 faces) on 16 vCPUs (Intel Xeon), summing to 3.6 min.", "r²SCAN relaxation in a fixed cell, 4 runs (cell with vacuum): from 42 s (16 atoms, 80 k-points, 4 steps) to 2.5 min (48 atoms, 20 k-points, 5 steps) on 16 vCPUs, summing to 5.9 min.", "r²SCAN single point, 8 runs: from 29 s (8 atoms, 1,260 k-points) to 4.3 min (48 atoms, 45 k-points, cell with vacuum) on 16 vCPUs (Intel Xeon), summing to 11 min.", "Together these used 5.4 vCPU-hours.", "These runs were for 4 cuts of its faces together."]}}